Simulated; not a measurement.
{"formula": "Y2SeBr2", "space_group": "R-3m", "property": "band gap", "method": {"name": "HSE06, without phonons or spin–orbit coupling", "program": "dft", "known_error": "In our tests HSE06 closed several narrow gaps, of up to 0.3 eV, and an optical one of 0.75 eV. A zero can also be false where the real crystal has a lower symmetry."}, "notes": ["The calculation keeps the crystal's symmetry, so it could miss a gap that needs orbitals or charges to order, or atoms to pair."], "caution": "The crystal's structure or ground state is in some doubt; see the notes after the results.", "structure": {"cell": {"a": 4.044, "c": 29.082}, "sites": [["Y", "6c", 0, 0, 0.3859], ["Se", "3a", 0, 0, 0], ["Br", "6c", 0, 0, 0.2196]], "relaxed_in": "r²SCAN+rVV10", "starting_structure": "a calculated one from the Alexandria database"}, "values": {"band_gap_eV": 0.0}, "ground_state": {"method": "r²SCAN+rVV10", "program": "dft", "energy_above_hull_meV_per_atom": 0, "band_gap_eV": 0.0, "magnetic_order": "none"}, "notes_on_the_results": {"notes": ["The remaining notes are on the crystal's structure and ground state.", "The crystal's relaxation moved far from the starting structure.", "The crystal's relaxation began in space group C2/m with 5 atoms in the primitive cell, and ended within 0.03 Å of the higher symmetry of space group R-3m."]}, "run_times": {"this_property": ["HSE06 single point with band energies (5 atoms, 121 k-points, bands at 8 k-points): 25 s on 16 vCPUs (Intel Xeon)."]}}